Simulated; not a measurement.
{"series": "the step X–H + HCl → X–Cl + H₂ (X is the site's own atom), at the dangling bonds in a stack of HfO₂/SiO₂ on Si(001)", "what_changes": "the site", "about": "These values are gathered from the members' own records, and the series may have further members that aren't given here. A pair of members is compared in the methods that have both. The methods disagree on it if two put it in opposite orders, each by more than any stated margin, and it's otherwise too close to tell if one is within that margin. Signs are counted likewise. A percentage is null where the mean size is within the margin. Agreement between methods doesn't show that they're right.", "quantities": [{"quantity": "the barrier from the start, in eV", "methods_and_checks": ["Plane-wave PAW DFT, with waves that fade out about a cutoff of 510 eV and end at 561, the one k-point (¼, ¼, ¼) and 0.01 eV of Gaussian smearing. A learned potential proposed each route, and r²SCAN and HSE06 each relaxed its ends and its elastic band, unless a member's note says otherwise. The other hybrids are single points on HSE06's path, and the other functionals on r²SCAN's. Each member has its own lowest route, so the partner atoms can differ, as well as what the series changes. A route has a start and an end. Each is this route's own local minimum, with the reactants or the products side by side, and their lowest form can lie well under it. A site alone was relaxed once from the clean stack's structure, with no search for lower forms. Against 10 measured activation energies of H₂'s reaction with dangling bonds and of the H's loss, with zero-point terms, HSE06 was 0.35 eV off on average (16% of their size). That missed our marks, but beat predicting no change between like cases. The others' mean misses were: HISS 0.36 eV (17%), r²SCAN 0.39 eV (18%). At the Si and Ge of a channel, its barriers counted from H₂ in the gas were on average 0.33 eV too low (21%), and its energies to free an H atom 0.48 eV too high (18%). Some of the measured barriers count from H₂ dissolved in the oxide, which could move that first error by 0.1 eV (6%) either way. Those are all in Si, SiGe, SiC or SiO₂, and no other material's, passivant's or step's energy was checked."], "members": [{"member": "a dangling bond on Si, backed by two Si and one O, at H102, 0.6 Å into the Si from interface 1, the upper (001) face of Si under SiO₂", "note": "In r²SCAN another route's end, with the products placed otherwise, lies 0.25 eV under this one's, so the barrier from there is that much higher.", "HSE06": 2.59, "HISS": 2.68, "r²SCAN": 2.61, "r²SCAN+rVV10": 2.6, "RPBE": 2.79}, {"member": "a dangling bond on Si, backed by two Si and one O, at H114, 0.5 Å into the Si from interface 4, the lower (001) face of Si under SiO₂", "HSE06": 1.14, "HISS": 1.24, "r²SCAN": 0.95, "r²SCAN+rVV10": 0.93, "RPBE": 0.85}], "agreement": {"margin": 0.05, "all methods": {"on_each_member's_sign": {"agree": 2, "disagree": 0}, "on_each_pair's_order": {"agree": 1, "disagree": 0}}, "HISS against HSE06": {"on_each_member's_sign": {"agree": 2, "disagree": 0}, "on_each_pair's_order": {"agree": 1, "disagree": 0}, "mean_difference": 0.095, "mean_absolute_difference_as_percent_of_the_mean_size": 5.1, "mean_absolute_difference_in_changes_between_members_as_percent_of_their_mean_size": 0.7}, "r²SCAN against HSE06": {"on_each_member's_sign": {"agree": 2, "disagree": 0}, "on_each_pair's_order": {"agree": 1, "disagree": 0}, "mean_difference": -0.085, "mean_absolute_difference_as_percent_of_the_mean_size": 5.6, "mean_absolute_difference_in_changes_between_members_as_percent_of_their_mean_size": 14.5}, "r²SCAN+rVV10 against HSE06": {"on_each_member's_sign": {"agree": 2, "disagree": 0}, "on_each_pair's_order": {"agree": 1, "disagree": 0}, "mean_difference": -0.1, "mean_absolute_difference_as_percent_of_the_mean_size": 5.9, "mean_absolute_difference_in_changes_between_members_as_percent_of_their_mean_size": 15.2}, "RPBE against HSE06": {"on_each_member's_sign": {"agree": 2, "disagree": 0}, "on_each_pair's_order": {"agree": 1, "disagree": 0}, "mean_difference": -0.045, "mean_absolute_difference_as_percent_of_the_mean_size": 13.1, "mean_absolute_difference_in_changes_between_members_as_percent_of_their_mean_size": 33.8}}}, {"quantity": "the reverse barrier, in eV", "methods_and_checks": ["Plane-wave PAW DFT, with waves that fade out about a cutoff of 510 eV and end at 561, the one k-point (¼, ¼, ¼) and 0.01 eV of Gaussian smearing. A learned potential proposed each route, and r²SCAN and HSE06 each relaxed its ends and its elastic band, unless a member's note says otherwise. The other hybrids are single points on HSE06's path, and the other functionals on r²SCAN's. Each member has its own lowest route, so the partner atoms can differ, as well as what the series changes. A route has a start and an end. Each is this route's own local minimum, with the reactants or the products side by side, and their lowest form can lie well under it. A site alone was relaxed once from the clean stack's structure, with no search for lower forms. Against 10 measured activation energies of H₂'s reaction with dangling bonds and of the H's loss, with zero-point terms, HSE06 was 0.35 eV off on average (16% of their size). That missed our marks, but beat predicting no change between like cases. The others' mean misses were: HISS 0.36 eV (17%), r²SCAN 0.39 eV (18%). At the Si and Ge of a channel, its barriers counted from H₂ in the gas were on average 0.33 eV too low (21%), and its energies to free an H atom 0.48 eV too high (18%). Some of the measured barriers count from H₂ dissolved in the oxide, which could move that first error by 0.1 eV (6%) either way. Those are all in Si, SiGe, SiC or SiO₂, and no other material's, passivant's or step's energy was checked."], "members": [{"member": "a dangling bond on Si, backed by two Si and one O, at H102, 0.6 Å into the Si from interface 1, the upper (001) face of Si under SiO₂", "note": "In r²SCAN another route's end, with the products placed otherwise, lies 0.25 eV under this one's, so the barrier from there is that much higher.", "HSE06": 1.81, "HISS": 1.94, "r²SCAN": 1.93, "r²SCAN+rVV10": 1.94, "RPBE": 1.77}, {"member": "a dangling bond on Si, backed by two Si and one O, at H114, 0.5 Å into the Si from interface 4, the lower (001) face of Si under SiO₂", "HSE06": 1.4, "HISS": 1.49, "r²SCAN": 1.26, "r²SCAN+rVV10": 1.22, "RPBE": 1.19}], "agreement": {"margin": 0.05, "all methods": {"on_each_member's_sign": {"agree": 2, "disagree": 0}, "on_each_pair's_order": {"agree": 1, "disagree": 0}}, "HISS against HSE06": {"on_each_member's_sign": {"agree": 2, "disagree": 0}, "on_each_pair's_order": {"agree": 1, "disagree": 0}, "mean_difference": 0.11, "mean_absolute_difference_as_percent_of_the_mean_size": 6.9, "mean_absolute_difference_in_changes_between_members_as_percent_of_their_mean_size": 9.8}, "r²SCAN against HSE06": {"on_each_member's_sign": {"agree": 2, "disagree": 0}, "on_each_pair's_order": {"agree": 1, "disagree": 0}, "mean_difference": -0.01, "mean_absolute_difference_as_percent_of_the_mean_size": 8.1, "mean_absolute_difference_in_changes_between_members_as_percent_of_their_mean_size": 63.4}, "r²SCAN+rVV10 against HSE06": {"on_each_member's_sign": {"agree": 2, "disagree": 0}, "on_each_pair's_order": {"agree": 1, "disagree": 0}, "mean_difference": -0.025, "mean_absolute_difference_as_percent_of_the_mean_size": 9.7, "mean_absolute_difference_in_changes_between_members_as_percent_of_their_mean_size": 75.6}, "RPBE against HSE06": {"on_each_member's_sign": {"agree": 2, "disagree": 0}, "on_each_pair's_order": {"agree": 1, "disagree": 0}, "mean_difference": -0.125, "mean_absolute_difference_as_percent_of_the_mean_size": 7.8, "mean_absolute_difference_in_changes_between_members_as_percent_of_their_mean_size": 41.5}}}, {"quantity": "the reaction energy, in eV", "methods_and_checks": ["Plane-wave PAW DFT, with waves that fade out about a cutoff of 510 eV and end at 561, the one k-point (¼, ¼, ¼) and 0.01 eV of Gaussian smearing. A learned potential proposed each route, and r²SCAN and HSE06 each relaxed its ends and its elastic band, unless a member's note says otherwise. The other hybrids are single points on HSE06's path, and the other functionals on r²SCAN's. Each member has its own lowest route, so the partner atoms can differ, as well as what the series changes. A route has a start and an end. Each is this route's own local minimum, with the reactants or the products side by side, and their lowest form can lie well under it. A site alone was relaxed once from the clean stack's structure, with no search for lower forms. Against 10 measured activation energies of H₂'s reaction with dangling bonds and of the H's loss, with zero-point terms, HSE06 was 0.35 eV off on average (16% of their size). That missed our marks, but beat predicting no change between like cases. The others' mean misses were: HISS 0.36 eV (17%), r²SCAN 0.39 eV (18%). At the Si and Ge of a channel, its barriers counted from H₂ in the gas were on average 0.33 eV too low (21%), and its energies to free an H atom 0.48 eV too high (18%). Some of the measured barriers count from H₂ dissolved in the oxide, which could move that first error by 0.1 eV (6%) either way. Those are all in Si, SiGe, SiC or SiO₂, and no other material's, passivant's or step's energy was checked."], "members": [{"member": "a dangling bond on Si, backed by two Si and one O, at H102, 0.6 Å into the Si from interface 1, the upper (001) face of Si under SiO₂", "note": "In r²SCAN another route's end, with the products placed otherwise, lies 0.25 eV under this one's, so the barrier from there is that much higher.", "HSE06": 0.78, "HISS": 0.74, "r²SCAN": 0.68, "r²SCAN+rVV10": 0.65, "RPBE": 1.02}, {"member": "a dangling bond on Si, backed by two Si and one O, at H114, 0.5 Å into the Si from interface 4, the lower (001) face of Si under SiO₂", "HSE06": -0.27, "HISS": -0.26, "r²SCAN": -0.31, "r²SCAN+rVV10": -0.29, "RPBE": -0.33}], "agreement": {"margin": 0.05, "all methods": {"on_each_member's_sign": {"agree": 2, "disagree": 0}, "on_each_pair's_order": {"agree": 1, "disagree": 0}}, "HISS against HSE06": {"on_each_member's_sign": {"agree": 2, "disagree": 0}, "on_each_pair's_order": {"agree": 1, "disagree": 0}, "mean_difference": -0.015, "mean_absolute_difference_as_percent_of_the_mean_size": 4.8, "mean_absolute_difference_in_changes_between_members_as_percent_of_their_mean_size": 4.8}, "r²SCAN against HSE06": {"on_each_member's_sign": {"agree": 2, "disagree": 0}, "on_each_pair's_order": {"agree": 1, "disagree": 0}, "mean_difference": -0.07, "mean_absolute_difference_as_percent_of_the_mean_size": 13.3, "mean_absolute_difference_in_changes_between_members_as_percent_of_their_mean_size": 5.7}, "r²SCAN+rVV10 against HSE06": {"on_each_member's_sign": {"agree": 2, "disagree": 0}, "on_each_pair's_order": {"agree": 1, "disagree": 0}, "mean_difference": -0.075, "mean_absolute_difference_as_percent_of_the_mean_size": 14.3, "mean_absolute_difference_in_changes_between_members_as_percent_of_their_mean_size": 10.5}, "RPBE against HSE06": {"on_each_member's_sign": {"agree": 2, "disagree": 0}, "on_each_pair's_order": {"agree": 1, "disagree": 0}, "mean_difference": 0.09, "mean_absolute_difference_as_percent_of_the_mean_size": 28.6, "mean_absolute_difference_in_changes_between_members_as_percent_of_their_mean_size": 28.6}}}, {"quantity": "the top's height over the separated reactants, with the site neutral, any molecule in the gas and any carrier at the band edge of Si, in eV", "methods_and_checks": ["Plane-wave PAW DFT, with waves that fade out about a cutoff of 510 eV and end at 561, the one k-point (¼, ¼, ¼) and 0.01 eV of Gaussian smearing. A learned potential proposed each route, and r²SCAN and HSE06 each relaxed its ends and its elastic band, unless a member's note says otherwise. The other hybrids are single points on HSE06's path, and the other functionals on r²SCAN's. Each member has its own lowest route, so the partner atoms can differ, as well as what the series changes. A route has a start and an end. Each is this route's own local minimum, with the reactants or the products side by side, and their lowest form can lie well under it. A site alone was relaxed once from the clean stack's structure, with no search for lower forms. Against 10 measured activation energies of H₂'s reaction with dangling bonds and of the H's loss, with zero-point terms, HSE06 was 0.35 eV off on average (16% of their size). That missed our marks, but beat predicting no change between like cases. The others' mean misses were: HISS 0.36 eV (17%), r²SCAN 0.39 eV (18%). At the Si and Ge of a channel, its barriers counted from H₂ in the gas were on average 0.33 eV too low (21%), and its energies to free an H atom 0.48 eV too high (18%). Some of the measured barriers count from H₂ dissolved in the oxide, which could move that first error by 0.1 eV (6%) either way. Those are all in Si, SiGe, SiC or SiO₂, and no other material's, passivant's or step's energy was checked."], "members": [{"member": "a dangling bond on Si, backed by two Si and one O, at H102, 0.6 Å into the Si from interface 1, the upper (001) face of Si under SiO₂", "note": "In r²SCAN another route's end, with the products placed otherwise, lies 0.25 eV under this one's, so the barrier from there is that much higher.", "HSE06": 2.1, "HISS": 2.12, "r²SCAN": 1.89, "r²SCAN+rVV10": 1.6, "RPBE": 2.7}, {"member": "a dangling bond on Si, backed by two Si and one O, at H114, 0.5 Å into the Si from interface 4, the lower (001) face of Si under SiO₂", "HSE06": 0.97, "HISS": 0.98, "r²SCAN": 0.55, "r²SCAN+rVV10": 0.21, "RPBE": 1.23}], "agreement": {"margin": 0.05, "all methods": {"on_each_member's_sign": {"agree": 2, "disagree": 0}, "on_each_pair's_order": {"agree": 1, "disagree": 0}}, "HISS against HSE06": {"on_each_member's_sign": {"agree": 2, "disagree": 0}, "on_each_pair's_order": {"agree": 1, "disagree": 0}, "mean_difference": 0.015, "mean_absolute_difference_as_percent_of_the_mean_size": 1.0, "mean_absolute_difference_in_changes_between_members_as_percent_of_their_mean_size": 0.9}, "r²SCAN against HSE06": {"on_each_member's_sign": {"agree": 2, "disagree": 0}, "on_each_pair's_order": {"agree": 1, "disagree": 0}, "mean_difference": -0.315, "mean_absolute_difference_as_percent_of_the_mean_size": 20.5, "mean_absolute_difference_in_changes_between_members_as_percent_of_their_mean_size": 18.6}, "r²SCAN+rVV10 against HSE06": {"on_each_member's_sign": {"agree": 2, "disagree": 0}, "on_each_pair's_order": {"agree": 1, "disagree": 0}, "mean_difference": -0.63, "mean_absolute_difference_as_percent_of_the_mean_size": 41.0, "mean_absolute_difference_in_changes_between_members_as_percent_of_their_mean_size": 23.0}, "RPBE against HSE06": {"on_each_member's_sign": {"agree": 2, "disagree": 0}, "on_each_pair's_order": {"agree": 1, "disagree": 0}, "mean_difference": 0.43, "mean_absolute_difference_as_percent_of_the_mean_size": 28.0, "mean_absolute_difference_in_changes_between_members_as_percent_of_their_mean_size": 30.1}}}, {"quantity": "the reaction energy between the separated reactants and products, in eV", "methods_and_checks": ["Plane-wave PAW DFT, with waves that fade out about a cutoff of 510 eV and end at 561, the one k-point (¼, ¼, ¼) and 0.01 eV of Gaussian smearing. A learned potential proposed each route, and r²SCAN and HSE06 each relaxed its ends and its elastic band, unless a member's note says otherwise. The other hybrids are single points on HSE06's path, and the other functionals on r²SCAN's. Each member has its own lowest route, so the partner atoms can differ, as well as what the series changes. A route has a start and an end. Each is this route's own local minimum, with the reactants or the products side by side, and their lowest form can lie well under it. A site alone was relaxed once from the clean stack's structure, with no search for lower forms. Against 10 measured activation energies of H₂'s reaction with dangling bonds and of the H's loss, with zero-point terms, HSE06 was 0.35 eV off on average (16% of their size). That missed our marks, but beat predicting no change between like cases. The others' mean misses were: HISS 0.36 eV (17%), r²SCAN 0.39 eV (18%). At the Si and Ge of a channel, its barriers counted from H₂ in the gas were on average 0.33 eV too low (21%), and its energies to free an H atom 0.48 eV too high (18%). Some of the measured barriers count from H₂ dissolved in the oxide, which could move that first error by 0.1 eV (6%) either way. Those are all in Si, SiGe, SiC or SiO₂, and no other material's, passivant's or step's energy was checked."], "members": [{"member": "a dangling bond on Si, backed by two Si and one O, at H102, 0.6 Å into the Si from interface 1, the upper (001) face of Si under SiO₂", "note": "In r²SCAN another route's end, with the products placed otherwise, lies 0.25 eV under this one's, so the barrier from there is that much higher.", "HSE06": -0.27, "HISS": -0.31, "r²SCAN": -0.5, "r²SCAN+rVV10": -0.71, "RPBE": 0.02}, {"member": "a dangling bond on Si, backed by two Si and one O, at H114, 0.5 Å into the Si from interface 4, the lower (001) face of Si under SiO₂", "HSE06": -0.69, "HISS": -0.73, "r²SCAN": -0.89, "r²SCAN+rVV10": -1.08, "RPBE": -0.49}], "agreement": {"margin": 0.05, "all methods": {"on_each_member's_sign": {"agree": 1, "disagree": 0, "too_close_to_tell": 1}, "on_each_pair's_order": {"agree": 1, "disagree": 0}}, "HISS against HSE06": {"on_each_member's_sign": {"agree": 2, "disagree": 0}, "on_each_pair's_order": {"agree": 1, "disagree": 0}, "mean_difference": -0.04, "mean_absolute_difference_as_percent_of_the_mean_size": 8.3, "mean_absolute_difference_in_changes_between_members_as_percent_of_their_mean_size": 0.0}, "r²SCAN against HSE06": {"on_each_member's_sign": {"agree": 2, "disagree": 0}, "on_each_pair's_order": {"agree": 1, "disagree": 0}, "mean_difference": -0.215, "mean_absolute_difference_as_percent_of_the_mean_size": 44.8, "mean_absolute_difference_in_changes_between_members_as_percent_of_their_mean_size": 7.1}, "r²SCAN+rVV10 against HSE06": {"on_each_member's_sign": {"agree": 2, "disagree": 0}, "on_each_pair's_order": {"agree": 1, "disagree": 0}, "mean_difference": -0.415, "mean_absolute_difference_as_percent_of_the_mean_size": 86.5, "mean_absolute_difference_in_changes_between_members_as_percent_of_their_mean_size": 11.9}, "RPBE against HSE06": {"on_each_member's_sign": {"agree": 1, "disagree": 0, "too_close_to_tell": 1}, "on_each_pair's_order": {"agree": 1, "disagree": 0}, "mean_difference": 0.245, "mean_absolute_difference_as_percent_of_the_mean_size": 51.0, "mean_absolute_difference_in_changes_between_members_as_percent_of_their_mean_size": 21.4}}}]}